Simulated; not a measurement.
{"material": "Pnma SrNbO₃(010) on Cmce Ga(111)", "family": "joints between two conductors", "design": {"substrate": "Ga", "film": "SrNbO3", "fit": 1}, "method": "One abrupt interface between two stoichiometric slabs in vacuum, at 0 K, with the film strained to the substrate. Indices are on the axes of each space group's standard setting. Each crystal was relaxed beforehand in r²SCAN+rVV10 in VASP. The learned potential PET-MAD ranked its faces and endings, and with D3 chose the arrangement, and but for magnetic metals and some other magnets set the film's thinning and inner displacements and each slab's far face, which DFT holds as they are. r²SCAN+rVV10 in our DFT code (PAW, 480 eV, dipole correction) relaxed up to 6 Å on each side of the interface, and the same atoms of each slab alone, for up to three pairs of endings. The values are those of the pair with the highest work of separation less the cost of its two cuts, which is the potential's less what the bare slabs gain in DFT.", "check_against_measurements": {"summary": "The works were compared with published values for 30 pairs. The 6 pairs of solid elements, whose values rest on estimated surface energies, were 0.27 J/m² off (root mean square), but the 24 of a metal on a carbide, nitride or boride, mostly measured as liquid drops and then raised by 28% (the median by which the solid metals' calculated surface energies exceed their liquids' measured surface tensions), were 1.3 J/m² too high on average, and their differences hardly beat predicting none (1.15 against 1.26 J/m²). The work functions of 41 faces, nearly all of elements, were 0.31 eV off, and 0.11 eV too low on average. Works between other compounds, and the distance, are unchecked. About a fifth of the library was added after this comparison: most of its magnets, ordered alloys and semimetals, every crystal of over 24 atoms, and those with Pr, Nd or a noble gas.", "properties": {"work of separation": {"bar": "missed, with an error in a change of 1.18 J/m², against a bar of 0.45 and 1.44 for predicting no change", "least_change_taken_as_resolved": "1.45 J/m²"}, "contact potential": {"bar": "missed, with an error in a change of 0.41 eV, against a bar of 0.30 and 0.82 for predicting no change", "least_change_taken_as_resolved": "0.45 eV"}}}, "warnings": ["SrNbO₃ is taken to have no magnetic order, and so has no spin here, whether or not r²SCAN would give it a moment.", "Nothing tests how far the two crystals would react in time, or whether this interface could be grown. Other faces, endings or oxygen contents can give very different values."], "substrate": {"formula": "Ga", "space_group": "Cmce", "lattice_lengths_A": [4.465, 7.564, 4.483], "face": "(111)", "cells_in_the_ending": 1, "outer_planes_before_relaxing": "Ga, Ga at 0.5 Å, Ga at 0.9 Å, Ga at 1.4 Å", "bare_work_function_eV": 4.31}, "film": {"formula": "SrNbO3", "space_group": "Pnma", "lattice_lengths_A": [5.676, 8.051, 5.684], "face": "(010)", "cells_in_the_ending": 1, "outer_planes_before_relaxing": "Sr₂O₂, Nb₂O₄ at 2.0 Å", "on_the_relaxed_bare_face": "each element's outermost atom lies at a depth of 0.0 Å for O, 0.1 Å for Sr and 1.9 Å for Nb", "note": "The lattice lengths are the unstrained crystal's, and the bare levels the strained film's.", "bare_work_function_eV": 2.3}, "fit": "4 cells of SrNbO₃(010) on 5 of Ga(111), with [001] along [31-4], in 129.7 Å² and 200 atoms; the film is strained by +4.0% and −3.3% in the plane and −0.3% along its normal", "values": {"work_of_separation_J_per_m2": 1.29, "shortest_distance_across_A": 3.13, "contact_potential_eV": -2.01}, "standard_errors": {"work_of_separation_J_per_m2": 0.01, "contact_potential_eV": 0.14, "shortest_distance_across_A": 0.55}, "definitions": {"work_of_separation_J_per_m2": "The energy to part the interface into two relaxed slabs, with the film still strained.", "shortest_distance_across_A": "The shortest distance between an atom of the substrate and one of the film.", "contact_potential_eV": "The film's work function less the substrate's, on the bare faces that join.", "standard_errors": "Rough allowances for tied endings, a field in a slab, charge in r²SCAN's bands or a semimetal's gap on the k-mesh. They aren't statistical, and leave out the method's own error."}, "search": ["the learned potential PET-MAD, with D3's dispersion, relaxed 32 placings of 2 pairs of endings, and has a work of separation of 1.28 J/m² for this one", "Ga ends, before relaxing and in one cell of its face, in Ga, Ga at 0.5 Å, Ga at 0.9 Å, Ga at 1.4 Å", "SrNbO₃ ends, before relaxing and in one cell of its face, in Sr₂O₂, Nb₂O₄ at 2.0 Å"], "other_endings": ["in the same DFT with SrNbO₃ ending in Nb₂O₄, Sr₂O₂ at 2.1 Å, which ranks 0.00 J/m² behind: contact potential −2.28 eV and work of separation 1.31 J/m², with a bare work function of 2.03 eV for SrNbO₃ and O–Ga nearest across (its joined cell's furthest atom, of O, moved 0.60 Å)", "another pair of endings ties with the first, in this ranking or in the potential's alone, so its values could have come first"], "bonding": "shortest distance across 3.13 Å (Sr–Ga, the film's atom first); contacts within 1.17 times their covalent radii and 0.7 Å of both atoms' shortest: Sr–Ga 16.2 per nm² at 3.13–3.69 Å", "structure": {"cell_A": [[0.147, 11.812, 0.0], [-10.905, 5.906, 0.0], [0.0, 0.0, 35.84]], "symbols": "Ga Ga Ga Ga Ga Ga Ga Ga Ga Ga Ga Ga Ga Ga Ga Ga Ga Ga Ga Ga Ga Ga Ga Ga Ga Ga Ga Ga Ga Ga Ga Ga Ga Ga Ga Ga Ga Ga Ga Ga Ga Ga Ga Ga Ga Ga Ga Ga Ga Ga Ga Ga Ga Ga Ga Ga Ga Ga Ga Ga Ga Ga Ga Ga Ga Ga Ga Ga Ga Ga Ga Ga Ga Ga Ga Ga Ga Ga Ga Ga O O Nb Nb O O Sr Sr O O O O Nb Nb O O Sr Sr O O O O Nb Nb O O Sr Sr O O O O Nb Nb O O Sr Sr O O O O Nb Nb O O Sr Sr O O O O Nb Nb O O Sr Sr O O O O Nb Nb O O Sr Sr O O O O Nb Nb O O Sr Sr O O O O Nb Nb O O Sr Sr O O O O Nb Nb O O Sr Sr O O O O Nb Nb O O Sr Sr O O O O Nb Nb O O Sr Sr O O", "substrate_atoms": 80, "positions_from_the_learned_potential_A": [[-6.52, 10.48, 6.67], [-3.09, 8.03, 6.89], [-5.32, 6.87, 7.04], [-4.37, 10.15, 7.8], [-4.21, 7.95, 9.36], [-7.45, 11.5, 9.63], [-5.41, 10.21, 10.23], [-6.51, 7.78, 10.67], [-4.09, 11.48, 12.17], [-5.25, 9.03, 12.65], [-3.18, 7.76, 13.15], [-6.38, 11.34, 13.46], [-6.08, 9.19, 15.14], [-3.24, 6.72, 15.77], [-7.57, 11.36, 15.8], [-4.12, 9.09, 16.7], [-8.64, 16.39, 6.67], [-5.22, 13.94, 6.89], [-7.44, 12.77, 7.04], [-6.64, 4.24, 7.8], [-6.33, 13.86, 9.36], [-9.72, 5.59, 9.63], [-7.68, 4.31, 10.23], [-8.63, 13.68, 10.67], [-6.4, 5.61, 12.22], [-7.36, 14.98, 12.69], [-5.29, 13.72, 13.21], [-8.68, 5.42, 13.58], [-8.34, 14.98, 15.17], [-5.32, 12.54, 15.7], [-9.71, 17.12, 15.98], [-6.25, 14.78, 16.55], [-0.01, 4.57, 6.67], [-7.48, 8.03, 6.89], [-9.71, 6.87, 7.04], [-8.76, 10.15, 7.8], [-8.6, 7.95, 9.36], [-0.94, 5.59, 9.63], [-9.8, 10.21, 10.23], [0.01, 1.87, 10.67], [-8.52, 11.47, 12.2], [-9.61, 9.03, 12.75], [-7.55, 7.79, 13.39], [-10.81, 11.3, 13.5], [-10.8, 9.06, 15.16], [-7.66, 6.54, 15.93], [-1.11, 5.39, 15.85], [-8.47, 8.95, 16.08], [-2.13, 10.48, 6.67], [-9.61, 13.94, 6.89], [-0.93, 6.87, 7.04], [0.02, 10.15, 7.8], [-10.73, 13.86, 9.36], [-3.06, 11.5, 9.63], [-1.02, 10.21, 10.23], [-2.12, 7.78, 10.67], [-10.6, 17.34, 12.2], [-0.87, 9.05, 12.73], [-9.69, 13.71, 13.24], [-2.01, 11.31, 13.53], [-2.02, 9.06, 15.16], [-9.76, 12.5, 15.7], [-3.14, 11.37, 15.88], [-10.71, 14.79, 16.28], [-4.4, 4.57, 6.67], [-0.97, 2.12, 6.89], [-3.05, 12.77, 7.04], [-2.25, 4.24, 7.8], [-2.09, 2.04, 9.36], [-5.33, 5.59, 9.63], [-3.29, 4.31, 10.23], [-4.24, 13.68, 10.67], [-2.0, 5.54, 12.18], [-3.12, 3.14, 12.73], [-1.03, 1.84, 13.15], [-4.29, 5.42, 13.54], [-4.12, 3.2, 15.2], [-1.06, 0.76, 15.76], [-5.43, 5.4, 15.92], [-2.02, 3.03, 16.62], [-8.3, 11.93, 29.11], [-5.55, 11.94, 29.17], [-6.91, 13.39, 29.05], [-4.2, 10.48, 29.05], [-5.67, 3.08, 29.0], [-8.27, 14.88, 28.99], [-9.64, 13.41, 27.23], [-7.02, 4.56, 27.23], [-6.89, 13.24, 27.12], [-4.23, 10.6, 27.12], [-8.16, 14.98, 25.27], [-5.42, 14.77, 25.22], [-4.21, 10.44, 25.11], [-6.91, 13.4, 25.11], [-5.67, 11.83, 24.94], [-8.41, 12.02, 24.99], [-4.21, 13.42, 23.13], [-6.99, 10.41, 23.13], [-6.98, 13.72, 23.13], [-9.55, 16.04, 23.12], [-8.4, 11.96, 21.47], [-5.62, 11.89, 21.6], [-6.92, 13.35, 21.07], [-4.2, 10.52, 21.1], [-5.5, 14.77, 20.93], [-8.24, 14.9, 20.81], [-9.59, 13.24, 19.02], [-7.1, 4.74, 19.11], [-7.02, 12.79, 19.29], [-4.26, 11.13, 19.34], [-8.37, 6.02, 29.11], [-5.62, 6.03, 29.17], [-6.98, 7.49, 29.05], [-4.28, 4.57, 29.05], [-5.6, 8.98, 29.0], [-8.34, 8.98, 28.99], [-9.72, 7.51, 27.23], [-6.95, 10.46, 27.23], [-6.96, 7.33, 27.12], [-4.31, 4.7, 27.12], [-8.23, 9.08, 25.27], [-5.49, 8.87, 25.22], [-4.28, 4.54, 25.11], [-6.99, 7.5, 25.11], [-5.74, 5.92, 24.94], [-8.48, 6.12, 24.99], [-4.28, 7.51, 23.14], [-7.07, 4.52, 23.13], [-6.98, 7.77, 23.12], [-9.71, 10.14, 23.12], [-8.37, 6.03, 21.4], [-5.66, 5.98, 21.37], [-7.01, 7.5, 21.08], [-4.3, 4.5, 21.08], [-5.55, 8.99, 20.9], [-8.29, 9.04, 20.93], [-9.99, 7.48, 18.72], [-6.74, 10.36, 18.88], [-6.92, 7.19, 19.21], [-4.31, 4.82, 19.22], [-2.81, 11.93, 29.11], [-0.21, 0.13, 29.17], [-1.56, 1.58, 29.05], [-9.62, 16.38, 29.05], [-0.18, 3.08, 29.0], [-2.92, 3.07, 28.99], [-4.15, 13.41, 27.23], [-1.53, 4.56, 27.23], [-1.55, 1.43, 27.12], [-9.65, 16.51, 27.12], [-2.81, 3.17, 25.27], [-0.07, 2.96, 25.22], [-9.62, 16.35, 25.11], [-1.57, 1.59, 25.11], [-0.18, 11.83, 24.94], [-2.92, 12.02, 24.99], [-9.77, 7.51, 23.13], [-1.49, 10.41, 23.14], [-1.58, 1.92, 23.14], [-4.24, 4.26, 23.11], [-2.84, 11.95, 21.58], [-0.08, 11.89, 21.59], [-1.57, 1.52, 21.1], [-9.64, 16.38, 21.07], [-0.15, 2.97, 20.87], [-2.89, 3.03, 20.88], [-4.07, 13.55, 18.82], [-1.53, 4.74, 19.24], [-1.55, 0.94, 19.32], [-9.65, 16.89, 19.26], [-2.88, 6.02, 29.11], [-0.13, 6.03, 29.17], [-1.49, 7.49, 29.05], [-9.69, 10.48, 29.05], [-0.11, 8.98, 29.0], [-2.85, 8.98, 28.99], [-4.23, 7.51, 27.23], [-1.46, 10.46, 27.23], [-1.48, 7.33, 27.12], [-9.72, 10.6, 27.12], [-2.74, 9.08, 25.27], [0.0, 8.87, 25.22], [-9.7, 10.44, 25.11], [-1.5, 7.5, 25.11], [-0.25, 5.92, 24.94], [-2.99, 6.12, 24.99], [-9.68, 13.43, 23.13], [-1.55, 4.52, 23.15], [-1.54, 7.77, 23.11], [-4.18, 10.11, 23.14], [-2.93, 6.04, 21.3], [-0.22, 5.97, 21.4], [-1.5, 7.53, 21.08], [-9.69, 10.45, 21.07], [-0.07, 8.96, 20.95], [-2.81, 9.07, 20.86], [-4.27, 7.26, 19.2], [-1.56, 10.33, 18.81], [-1.48, 7.21, 19.21], [-9.78, 10.81, 19.22]], "relaxed_positions_A": [[-6.52, 10.48, 6.67], [-3.09, 8.03, 6.89], [-5.32, 6.87, 7.04], [-4.37, 10.15, 7.8], [-4.21, 7.95, 9.36], [-7.45, 11.5, 9.63], [-5.41, 10.21, 10.23], [-6.51, 7.78, 10.67], [-4.06, 11.46, 12.18], [-5.26, 9.03, 12.68], [-3.17, 7.78, 13.14], [-6.38, 11.32, 13.47], [-6.09, 9.15, 15.17], [-3.19, 6.73, 15.83], [-7.53, 11.39, 15.82], [-4.07, 9.1, 16.64], [-8.64, 16.39, 6.67], [-5.22, 13.94, 6.89], [-7.44, 12.77, 7.04], [-6.64, 4.24, 7.8], [-6.33, 13.86, 9.36], [-9.72, 5.59, 9.63], [-7.68, 4.31, 10.23], [-8.63, 13.68, 10.67], [-6.39, 5.58, 12.24], [-7.35, 15.0, 12.72], [-5.28, 13.73, 13.17], [-8.7, 5.42, 13.64], [-8.32, 14.96, 15.19], [-5.25, 12.51, 15.71], [-9.6, 17.14, 16.09], [-6.19, 14.78, 16.47], [-0.01, 4.57, 6.67], [-7.48, 8.03, 6.89], [-9.71, 6.87, 7.04], [-8.76, 10.15, 7.8], [-8.6, 7.95, 9.36], [-0.94, 5.59, 9.63], [-9.8, 10.21, 10.23], [0.01, 1.87, 10.67], [-8.49, 11.44, 12.19], [-9.6, 9.03, 12.77], [-7.54, 7.78, 13.34], [-10.8, 11.31, 13.5], [-10.74, 9.05, 15.17], [-7.57, 6.62, 16.01], [-1.06, 5.41, 15.85], [-8.45, 9.02, 16.18], [-2.13, 10.48, 6.67], [-9.61, 13.94, 6.89], [-0.93, 6.87, 7.04], [0.02, 10.15, 7.8], [-10.73, 13.86, 9.36], [-3.06, 11.5, 9.63], [-1.02, 10.21, 10.23], [-2.12, 7.78, 10.67], [-10.58, 17.33, 12.21], [-0.85, 9.06, 12.74], [-9.66, 13.73, 13.16], [-2.01, 11.33, 13.56], [-1.94, 9.06, 15.14], [-9.7, 12.54, 15.68], [-3.07, 11.38, 15.94], [-10.66, 14.81, 16.33], [-4.4, 4.57, 6.67], [-0.97, 2.12, 6.89], [-3.05, 12.77, 7.04], [-2.25, 4.24, 7.8], [-2.09, 2.04, 9.36], [-5.33, 5.59, 9.63], [-3.29, 4.31, 10.23], [-4.24, 13.68, 10.67], [-1.99, 5.54, 12.2], [-3.1, 3.14, 12.73], [-1.01, 1.85, 13.13], [-4.3, 5.41, 13.57], [-4.06, 3.19, 15.19], [-0.98, 0.74, 15.81], [-5.38, 5.4, 15.98], [-1.97, 3.04, 16.6], [-8.3, 11.93, 29.15], [-5.55, 11.94, 29.21], [-6.91, 13.39, 29.09], [-4.21, 10.48, 29.09], [-5.67, 3.08, 29.04], [-8.27, 14.89, 29.03], [-9.65, 13.41, 27.26], [-7.02, 4.56, 27.27], [-6.89, 13.24, 27.15], [-4.24, 10.61, 27.15], [-8.16, 14.99, 25.31], [-5.42, 14.77, 25.26], [-4.21, 10.45, 25.15], [-6.92, 13.41, 25.15], [-5.67, 11.83, 24.98], [-8.41, 12.02, 25.03], [-4.2, 13.43, 23.15], [-6.98, 10.41, 23.14], [-6.99, 13.72, 23.15], [-9.55, 16.05, 23.15], [-8.37, 11.94, 21.47], [-5.61, 11.91, 21.6], [-6.91, 13.36, 21.09], [-4.2, 10.51, 21.11], [-5.51, 14.8, 20.98], [-8.26, 14.91, 20.85], [-9.59, 13.26, 19.02], [-7.14, 4.72, 19.02], [-6.99, 12.86, 19.3], [-4.26, 11.08, 19.35], [-8.37, 6.02, 29.15], [-5.63, 6.04, 29.21], [-6.98, 7.49, 29.09], [-4.28, 4.58, 29.09], [-5.6, 8.98, 29.04], [-8.34, 8.98, 29.03], [-9.72, 7.51, 27.26], [-6.95, 10.46, 27.27], [-6.97, 7.34, 27.15], [-4.31, 4.7, 27.15], [-8.23, 9.08, 25.31], [-5.49, 8.87, 25.26], [-4.29, 4.54, 25.15], [-6.99, 7.5, 25.15], [-5.74, 5.92, 24.98], [-8.48, 6.12, 25.03], [-4.28, 7.51, 23.14], [-7.06, 4.51, 23.14], [-6.98, 7.78, 23.14], [-9.71, 10.15, 23.14], [-8.38, 6.04, 21.42], [-5.66, 5.99, 21.42], [-7.02, 7.49, 21.09], [-4.31, 4.51, 21.09], [-5.57, 9.0, 20.95], [-8.31, 9.01, 20.96], [-9.99, 7.49, 18.7], [-6.78, 10.39, 18.9], [-6.89, 7.18, 19.25], [-4.31, 4.81, 19.24], [-2.81, 11.93, 29.15], [-0.21, 0.13, 29.21], [-1.57, 1.58, 29.09], [-9.62, 16.39, 29.09], [-0.18, 3.08, 29.04], [-2.93, 3.08, 29.03], [-4.16, 13.41, 27.26], [-1.53, 4.56, 27.27], [-1.55, 1.43, 27.15], [-9.65, 16.51, 27.15], [-2.82, 3.17, 25.31], [-0.08, 2.96, 25.26], [-9.63, 16.35, 25.15], [-1.58, 1.6, 25.15], [-0.18, 11.83, 24.98], [-2.92, 12.02, 25.03], [-9.76, 7.53, 23.14], [-1.49, 10.41, 23.15], [-1.59, 1.92, 23.16], [-4.24, 4.27, 23.13], [-2.84, 11.94, 21.58], [-0.08, 11.91, 21.62], [-1.57, 1.52, 21.12], [-9.65, 16.39, 21.1], [-0.16, 3.0, 20.93], [-2.91, 3.03, 20.91], [-4.04, 13.53, 18.78], [-1.52, 4.74, 19.23], [-1.55, 0.98, 19.34], [-9.72, 16.88, 19.3], [-2.88, 6.02, 29.15], [-0.14, 6.04, 29.21], [-1.49, 7.49, 29.09], [-9.7, 10.48, 29.09], [-0.11, 8.98, 29.04], [-2.85, 8.98, 29.03], [-4.23, 7.51, 27.26], [-1.46, 10.46, 27.27], [-1.48, 7.34, 27.15], [-9.73, 10.61, 27.15], [-2.74, 9.08, 25.31], [-0.0, 8.87, 25.26], [-9.7, 10.45, 25.15], [-1.5, 7.5, 25.15], [-0.25, 5.92, 24.98], [-2.99, 6.12, 25.03], [-9.68, 13.43, 23.14], [-1.56, 4.52, 23.15], [-1.55, 7.76, 23.13], [-4.18, 10.13, 23.16], [-2.93, 6.04, 21.31], [-0.2, 5.98, 21.43], [-1.5, 7.52, 21.09], [-9.68, 10.45, 21.09], [-0.09, 8.98, 21.02], [-2.83, 9.05, 20.89], [-4.27, 7.29, 19.18], [-1.53, 10.34, 18.8], [-1.44, 7.22, 19.24], [-9.75, 10.8, 19.25]], "largest_force_eV_per_A": 0.028}, "run_times": ["structure search with the learned potential PET-MAD and D3 (200 atoms): 635 s on 16 vCPUs (AMD EPYC).", "r²SCAN+rVV10 relaxation of a slab in our DFT code, 3 runs (120 to 200 atoms): 302 to 1,892 s each on 16 vCPUs (AMD EPYC).", "r²SCAN+rVV10 single point of a slab in our DFT code (200 atoms): 1,733 s on 60 vCPUs (Intel Xeon).", "r²SCAN+rVV10 relaxation of a slab in our DFT code, 2 runs (80 to 200 atoms): 54 to 445 s each on 16 vCPUs (AMD EPYC).", "r²SCAN+rVV10 single point of a slab in our DFT code (80 atoms): 57 s on 16 vCPUs (AMD EPYC).", "r²SCAN+rVV10 single point of a slab in our DFT code, 2 runs (120 atoms): 548 to 762 s each on 16 vCPUs (AMD EPYC).", "r²SCAN+rVV10 single point of a slab in our DFT code (200 atoms): 512 s on 60 vCPUs (Intel Xeon)."]}